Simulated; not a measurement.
{"formula": "BaNi2Ga3", "space_group": "Cmcm", "property": "orbital make-up of the electronic states", "method": {"name": "r²SCAN, with Löwdin's projections of the states", "program": "our DFT code", "known_error": "In our tests on 61 crystals, our DFT code and VASP agreed within 0.05 eV on a centre and 1 point on a share nine times in ten, but another choice of orbitals often changes a share by 10 to 60% of itself, and typically moves a centre by 0.1 eV, or by 0.3 for an early metal's d and 0.7 for a metal's p."}, "notes": ["Our DFT code projects the states on free atoms' orbitals, made orthogonal by Löwdin's method, and our own script averages over energy, so counts and shares are approximate.", "A shell's centre is the mean energy of the middle 80% of its filled states, over all its element's atoms, and its marks are the means around their 10% and 90% points. Its count includes its share of the bonds, so a formally empty shell has one too.", "Energies are from the Fermi level, and states are counted down to −12 eV, or −17 for Ba 5p, Ga 4s and Ga 4p. A shell may have gaps between its marks, so its centre is a mean and needn't be a level. Weight in a distant band can pull a mark far out, and the centre too.", "Densities of states are of both spins, and are converged to about 5%, except beside narrow peaks and in dips. Those at the Fermi level are averaged over about 0.1 eV, so beside a steep edge they take in its tail.", "The rest of the states lies in shells that aren't named, such as most elements' outer s, or in no orbital, as between the atoms. Most metals' empty p shells aren't projected on, so their neighbours' counts and shares take in part of that weight.", "The empty d shell of Ba is projected on for the shares, and not for the counts.", "The d shell of Ba is wide enough to take in part of the neighbours' states, so its weight at the Fermi level can be too high.", "These states are calculated without spin–orbit coupling, which would split Ba 5p."], "structure": {"cell": {"a": 10.617, "b": 7.78, "c": 5.14}, "sites": [["Ba", "4c", 0, 0.1471, 0.25], ["Ni", "8e", 0.305, 0, 0], ["Ga", "4c", 0, 0.5718, 0.25], ["Ga", "8g", 0.2028, 0.7751, 0.25]], "relaxed_in": "r²SCAN", "starting_structure": "a calculated one from the Open Quantum Materials Database"}, "values": {"filled_shells": {"Ba 5p": {"electrons_per_atom": 5.9, "centre_eV": -13.63, "lower_mark_eV": -14.3, "upper_mark_eV": -12.0}, "Ni 3d": {"electrons_per_atom": 8.9, "centre_eV": -1.94, "lower_mark_eV": -3.2, "upper_mark_eV": -0.9}, "Ga 4s": {"electrons_per_atom": 1.2, "centre_eV": -6.72, "lower_mark_eV": -9.3, "upper_mark_eV": -2.9}, "Ga 4p": {"electrons_per_atom": 2.5, "centre_eV": -3.19, "lower_mark_eV": -8.4, "upper_mark_eV": -0.6}}, "states_at_the_fermi_level_per_eV_per_atom": 0.47, "mean_states_per_eV_per_atom_in_ranges_from_the_fermi_level": {"−1.5 to 0 eV": 0.86, "−0.3 to 0 eV": 0.57, "0 to 0.3 eV": 0.45, "0 to 1.5 eV": 0.34}, "shares_at_the_fermi_level_percent": {"Ni 3d": 41, "Ga 4p": 35, "Ba 5d": 17, "Ga 4s": 2, "the rest": 5}, "states_at_the_fermi_level_per_eV_per_atom_of_its_element": {"Ba 5d": 0.48, "Ni 3d": 0.58, "Ga 4s": 0.02, "Ga 4p": 0.33}}, "ground_state": {"method": "r²SCAN", "program": "our DFT code", "energy_above_hull_meV_per_atom": 0, "magnetic_order": "none"}, "notes_on_the_results": {"notes": ["Within 1.5 eV of the Fermi level the density of states, per eV and atom and averaged over about 0.1 eV, is highest (1.53) at −1.30 eV. It stays above half of that from −2.33 to −0.88 eV, which reaches beyond those 1.5 eV. Within 1.5 eV of the Fermi level it is lowest (0.18) at +1.45 eV."]}, "run_times": {"this_property": ["Our DFT code, r²SCAN single point with density of states, 2 runs (12 atoms, 252 k-points, 1,573-point k-mesh for the density of states): 33 to 34 s each on 16 vCPUs (AMD EPYC).", "Of these, the runs added for the analysis of the shells (methods run: r²SCAN) used 9.1 vCPU-minutes.", "Of these, the runs added for the analysis of the Fermi level (methods run: r²SCAN) used 8.8 vCPU-minutes.", "A calculation may also rest on runs that weren't added for it."]}}